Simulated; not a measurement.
{"step": "CH3C(C)C(CH)CH3* → CH3C(C)CCH3* + CH*", "face": "Ru(0001)", "about": "Part of a network of reactions for the thermal atomic layer deposition of Ru on itself. The slab was cut from the crystal at rev-vdW-DF2's lattice (a = 2.711, c = 4.276 Å), and is 6.4 Å thick, with its lowest 50% of atoms held. In rev-vdW-DF2's tests of this slab with Cl, CO and an adatom, a finer k-mesh than the energies' moved an energy of adsorption by up to 0.01 eV (0.5%), a wider cell (where the site was the same) by 0.01 eV (0.6%), and more held layers by 0.07 eV (3.3%), where the percentages are of those energies' mean size.", "method": "Plane-wave PAW DFT in our DFT code. rev-vdW-DF2 made the structures and vibrations, from starts that learned potentials proposed, and r²SCAN+rVV10, optB88-vdW and RPBE are single points on those structures. optB88-vdW is close kin to rev-vdW-DF2, so their agreement shows little, and RPBE has no dispersion, so it binds large fragments too weakly. A star marks what is adsorbed. Each fragment is alone in its cell on a clean face, where a film that grows is crowded and rough. Energies are electronic, with no zero-point energy unless they say so. The slab is Ru64, with its lowest 32 atoms held, in a cell of 1.02 nm² by 25 Å, with a dipole correction. Its k-mesh is 2×2 shifted for structures and 3×3 shifted for energies, which are extrapolated from a Gaussian smearing of 0.2 eV. Each energy had a search for lower electronic states. rev-vdW-DF2's also tested for a magnet, and the other methods have spin only where it found one. Wavenumbers are with the slab held still, so by the reduced mass the stretch of a bond to one of its atoms is too low, by up to about half where that atom is much the lighter. Reactants and products are each at their lowest found, and apart, from runs that aren't among those timed here. Atoms count as bonded within 1.22 times the sum of their covalent radii plus 0.1 Å, and hollows of different stacking aren't told apart.", "search": "The learned potential PET-MAD began 18 scans and 40 guesses with the bonds half made, and refined the lowest, which it also tried at 24 other places. Another learned potential climbed from 32 copies of the lowest tops. DFT tried 1 of the lowest paths, and a lower one may exist. Moves between sites and conformers are taken to be faster than the step. One calculator jumped between all these structures, which is the likely cause of any warning on its trajectory's energy.", "known_errors": ["Against 15 barriers of small molecules on Ru, Rh, Ir and NiAl, derived from measurements (three are those of functionals that match molecular beams, one of them RPBE), the mean absolute error was 0.41 eV (46% of the mean size) in rev-vdW-DF2, 0.50 (55%) in r²SCAN+rVV10, 0.35 (39%) in optB88-vdW and 0.16 (18%) in RPBE. On average rev-vdW-DF2 put the 7 from the gas 0.56 eV (77%) too low, the 5 splittings on the surface 0.29 eV (31%) too low and the 3 recombinations 0.28 eV (22%) too high. In rev-vdW-DF2, 29 differences between them of over 0.2 eV (0.87 on average) were 58% off, and 86% had the right sign. So rev-vdW-DF2 missed our pass mark (0.2 eV and 25%, with differences under 50% off and 85% right in sign). RPBE met it. Trends between faces are barely tested. No measured case had a halogen, a precursor or a large ligand, or was on Mo or a silicide.", "A random 162 steps were searched again on PET-MAD alone, about three times as hard and from another seed. In rev-vdW-DF2 its top was over 0.1 eV lower (about 14% of a typical barrier) in 24, and that much higher in 11. Only 10 of the lower ones were converged saddles that lead to the products, and those were at most 0.5 eV lower.", "As a test of the program alone, VASP made r²SCAN+rVV10 single points on the same structures for 1099 steps of smaller fragments without spin. Its barriers differed from our DFT code's by a mean 0.004 eV (0.6% of their mean size), and by at most 0.03."], "outcome": "The top is a saddle that was converged on DFT's forces, with a negative curvature along its mode. DFT relaxations from its two sides gave the structures before and after it. Those could stop at 0.05 eV/Å, so either may be a shelf and no true minimum.", "top_above_the_reactants_eV": {"rev-vdW-DF2": 0.79, "r²SCAN+rVV10": 0.83, "optB88-vdW": 0.81, "RPBE": 0.83, "range": "0.04 eV, 5% of their mean size (0.04 eV without RPBE)"}, "reaction_energy_eV": {"rev-vdW-DF2": 0.05, "r²SCAN+rVV10": -0.07, "optB88-vdW": 0.05, "RPBE": 0.14, "range": "0.21 eV, of values near zero (0.12 eV without RPBE)", "signs": "differ"}, "rates": {"about": "By transition-state theory, at kT/h over the highest in free energy of the top and the two sides, with no tunnelling, diffusion or count of equivalent paths. Where two fragments meet, a constant is per site, and is to be multiplied by both coverages. The adsorbate's atoms vibrate harmonically on a rigid slab, with imaginary modes and those under 50 cm⁻¹ raised to that, which understates the entropy of what is loosely bound.", "°C": [200, 300, 400], "forward": {"rev-vdW-DF2_zero_point_change_to_the_top_eV": -0.05, "rev-vdW-DF2_prefactor_over_the_top_at_300_°C_per_s": "7.3e+12", "log10_rate_constant_per_s": {"rev-vdW-DF2": [4.9, 6.4, 7.4], "r²SCAN+rVV10": [4.5, 6.0, 7.1], "optB88-vdW": [4.8, 6.2, 7.3], "RPBE": [4.5, 6.0, 7.1], "range": [0.4, 0.4, 0.3], "range_without_RPBE": [0.4, 0.4, 0.3]}}, "backward": {"rev-vdW-DF2_zero_point_change_to_the_top_eV": 0.02, "rev-vdW-DF2_prefactor_over_the_top_at_300_°C_per_s": "3.9e+12", "log10_rate_constant_per_s": {"rev-vdW-DF2": [4.4, 5.8, 6.9], "r²SCAN+rVV10": [2.8, 4.5, 5.7], "optB88-vdW": [4.3, 5.8, 6.8], "RPBE": [4.9, 6.3, 7.2], "range": [2.1, 1.8, 1.5], "range_without_RPBE": [1.6, 1.3, 1.2]}}}, "in_rev-vdW-DF2": {"apart": {"CH3C(C)C(CH)CH3*": "C to 3 Ru (×2); C to 1 Ru (×2)", "CH*": "C to 3 Ru", "CH3C(C)CCH3*": "C to 3 Ru; C to 1 Ru; C to 2 Ru"}, "along_the_path": {"before": {"eV_against_the_top_on_the_structures_mesh": -0.8, "parting_C7–C8_Å": 1.44, "bonded": "C to 3 Ru (×2); C to 1 Ru (×2)"}, "top": {"eV_against_the_top_on_the_structures_mesh": 0.0, "parting_C7–C8_Å": 1.94, "bonded": "C to 3 Ru (×2); C to 1 Ru (×2)"}, "after": {"eV_against_the_top_on_the_structures_mesh": -0.46, "parting_C7–C8_Å": 2.62, "bonded": "C to 3 Ru (×2); C to 1 Ru; C to 2 Ru"}}, "at_the_top": {"bonds_to_the_slab_Å": {"C1–Ru(s)": [1.99, 2.0, 2.09], "C2–Ru(s)": [2.25], "C7–Ru(s)": [2.11], "C8–Ru(s)": [2.04, 2.06, 2.09]}, "own_bonds_Å": {"C1–C2": 1.44, "C2–C3": 1.5, "C2–C7": 1.45, "C7–C10": 1.51}, "bader_charge_e": -0.96, "bader_charges_e": {"C1": -0.49, "C2": -0.06, "C3": 0.03, "C7": -0.16, "C8": -0.49, "C10": 0.02}, "work_function_eV": {"clean": 5.3, "with_it": 4.43}, "d_band_centre_of_the_bonded_atoms_when_clean_eV": -1.46, "largest_move_of_a_slab_atom_Å": 0.13, "wavenumbers_cm-1": "355i 116 128 163 168 204 267 298 317 366 407 454 518 568 586 603 658 814 836 961 972 1001 1034 1054 1254 1284 1334 1350 1401 1415 1426 1428 2910 2917 2962 2970 2986 3021 3022", "structure_Å": "C1 0.00 0.00 1.27; C2 0.37 1.06 2.17; C3 -0.51 1.47 3.32; H4 -0.50 2.56 3.48; H5 -0.16 0.99 4.26; H6 -1.54 1.15 3.14; C7 1.70 1.58 1.99; C8 2.68 0.01 1.41; H9 2.86 -0.27 2.46; C10 2.29 2.44 3.08; H11 2.14 1.98 4.07; H12 3.36 2.62 2.92; H13 1.79 3.43 3.09; Ru(s) -1.42 -0.77 0.10; Ru(s) 1.38 -0.82 0.08; Ru(s) -0.02 1.70 0.05; Ru(s) 2.69 1.62 0.13; Ru(s) 4.08 -0.75 0.07"}}, "run_times": ["a search for a fragment's poses with the learned potential PET-MAD (77 atoms): 273 s on 16 vCPUs (AMD EPYC).", "a search for a step's saddles with the learned potential PET-MAD (77 atoms): 1,279 s on 16 vCPUs (AMD EPYC).", "rev-vdW-DF2 search for a saddle and its ends in our DFT code, with the learned potential PET-MAD choosing the steps (77 atoms): 456 s on 16 vCPUs (AMD EPYC).", "rev-vdW-DF2 relaxation of a slab in our DFT code (64 atoms): 29 s on 16 vCPUs (AMD EPYC).", "rev-vdW-DF2 single point on a slab in our DFT code, with a search for lower electronic states, 3 runs (64 to 77 atoms): 18 to 373 s each on 16 vCPUs (AMD EPYC).", "r²SCAN+rVV10 single point on a slab in our DFT code, with a search for lower electronic states, 2 runs (64 to 77 atoms): 115 to 143 s each on 16 vCPUs (AMD EPYC).", "optB88-vdW single point on a slab in our DFT code, with a search for lower electronic states, 2 runs (64 to 77 atoms): 35 to 63 s each on 16 vCPUs (AMD EPYC).", "RPBE single point on a slab in our DFT code, with a search for lower electronic states, 2 runs (64 to 77 atoms): 31 to 51 s each on 16 vCPUs (AMD EPYC).", "searches for saddles and their ends with a learned potential, and not DFT (77 atoms): 20 s on one shared H100.", "rev-vdW-DF2 force constants of an adsorbate by finite differences in our DFT code, 3 runs (77 atoms): 307 to 379 s each on 16 vCPUs (AMD EPYC)."]}